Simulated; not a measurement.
{"formula": "RuBrF3", "space_group": "Cmmm", "property": "electric field gradients and quadrupole couplings", "method": {"name": "r²SCAN+rVV10", "program": "dft", "known_error": "In our tests on 74 crystals, none a known magnet or with a U, 83 quadrupole couplings lay typically 10% from the measured ones, but small ones can be far off, and in four salts with nearly degenerate d orbitals Fe's Mössbauer splittings were mostly 1.6 to 3 times too large."}, "notes": ["The gradients are for atoms at rest. Vzz is the tensor's principal value of largest size. A coupling is the size of eQVzz/h, for the isotope's tabulated quadrupole moment Q (Stone, IAEA, INDC(NDS)-0833, 2021). A site's number counts its element's sites in the structure's order.", "The gradients are those of the magnetic state, whose order, uneven filling of the orbitals or slight distortion can give a site a gradient or an asymmetry that the structure's symmetry forbids. Where it makes a site's atoms differ, the largest is given. An NQR line leaves out the hyperfine field of that order, which would split it.", "The remaining notes are on the crystal's structure and ground state.", "Without a U, the gap in r²SCAN+rVV10 of a compound with moments on an open d shell can be several times too narrow.", "r²SCAN+rVV10 can choose the wrong magnetic order, or give one to a crystal that really has none."], "caution": "Some of these results are doubtful; see the notes after them.", "values": {"sites": {"Ru": {"Vzz_1e21_V_per_m2": 2.84, "asymmetry": 0.32, "isotope": "101Ru", "quadrupole_coupling_size_MHz": 31.6, "highest_NQR_line_MHz": 9.28}, "Br": {"Vzz_1e21_V_per_m2": -38.0, "asymmetry": 0.35, "Vzz_axis": "along b", "isotope": "79Br", "quadrupole_coupling_size_MHz": 284, "highest_NQR_line_MHz": 145}, "F1": {"Vzz_1e21_V_per_m2": -11.2, "asymmetry": 0.98}, "F2": {"Vzz_1e21_V_per_m2": 11.2, "asymmetry": 0.06}}}, "structure": {"cell": {"a": 6.771, "b": 7.187, "c": 6.791}, "sites": [["Ru", "4k", 0, 0, 0.2686], ["Br", "4g", 0.2406, 0, 0], ["F", "4h", 0.1898, 0, 0.5], ["F", "8n", 0, 0.2581, 0.279]], "relaxed_in": "r²SCAN+rVV10", "starting_structure": "a calculated one from the Alexandria database"}, "ground_state": {"method": "r²SCAN+rVV10", "program": "dft", "energy_above_hull_meV_per_atom": 21, "magnetic_order": "antiferromagnetic"}, "notes_on_the_results": {"notes": ["By Löwdin's projections, Br's p orbital along the axis of Vzz holds 1.88 electrons, and the two across it 1.57 each on average. These counts move charge from anions to cations, so they compare only between sites with like neighbours, and to about 0.03 electron. In our tests such counts followed large changes of a gradient, but not always those of about 10%.", "Where the asymmetry is near 1, Vzz's sign and axis say little.", "The remaining notes are on the crystal's structure and ground state.", "The crystal's relaxation began in space group C2/m with 10 atoms in the primitive cell, and ended within 0.03 Å of the higher symmetry of space group Cmmm.", "The ground state leaves out spin–orbit coupling, which is strong on Ru, and can change or remove the moments, and with them the order and any gap."]}, "run_times": {"this_property": ["r²SCAN+rVV10 single point with electric field gradients (10 atoms, 256 k-points, spin-polarised): 18 s on 16 vCPUs (AMD EPYC).", "r²SCAN+rVV10 single point (10 atoms, 256 k-points, spin-polarised): 44 s on 16 vCPUs (Intel Xeon).", "Together these used 17 vCPU-minutes."]}}